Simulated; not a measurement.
{"material": "Sb(0001) on ZrN(001) (rock salt structure)", "family": "metal films on conducting carbides and nitrides", "design": {"metal": "Sb(0001)", "substrate": "ZrN(001)"}, "interface": "Sb(0001) on ZrN(001) (rock salt structure)", "metal_structure": "α-arsenic", "model": "A clean film on a clean face, at 0 K. It is strained to a common cell with at least six of its atoms to a layer, and never to a smaller one or a multiple of that, even where the two lattices match, so it usually meets the face at many different sites. The work of adhesion is the work to part them, or twice the metal's surface energy if that is less. The contact angle follows from it by the Young–Dupré equation.", "method": "r²SCAN+rVV10 with PAW at 450 eV, in the DFT code. The learned potential PET-MAD searched for the face's reconstruction and the film's placing, and DFT relaxed the lowest that it found, with the ceramic's lower half held and the film's outer layers rigid. There is no dipole correction. Each material's crystal and surface energy, and an insulator's band edges, were calculated once beforehand, and aren't among this design's timed runs.", "check_against_measurements": {"summary": "The work of adhesion was compared with published wetting, mostly read at second hand (Samsonov 1980, Xiao 1996, Nicholas 1998, Frage 2002, and others). Nearly all is of liquid drops, whose works were divided by 0.78, the median ratio of the liquids' measured tensions to the calculated surface energies. Only six pairs on these crystals were scored, too few for a verdict. Changes between Ag, Cu, Co and Ni on TiN were 0.89 J/m² off, against 1.68 for predicting none. The one change of substrate was 2.7 J/m² off, against a single doubtful angle for Co on ZrN, so the least change is supported only for a change of metal. On TiN and TiC, Ag, Cu, Co and Sn came out 0.5 to 1.2 J/m² too high. Pairs that reacted in the laboratory or were disputed were left out, though some are allowed here, such as Co on TiC. The angle was not scored, and the height is unchecked. Those six are all on the rock salt structure. Two that were found later, Cu on Mo₂C and Ag on Ti₂SnC, were missed by 0.1 and 0.2 J/m². The second was calculated to wet fully, so its value is just twice silver's surface energy. The other structures are unchecked, as are films of Sb, Bi and compounds.", "properties": {"work of adhesion": {"bar": "missed, with an error in a change of 1.30 J/m² where at most 0.45 was allowed, on 4 independent changes where 8 were needed", "least_change_taken_as_resolved": "1.5 J/m²"}}}, "work_of_adhesion_J_per_m2": 0.6, "work_to_part_J_per_m2": 1.1, "work_to_part_before_sides_relax_J_per_m2": 1.36, "work_to_part_by_PET_MAD_J_per_m2": 0.67, "given_back_as_sides_relax_J_per_m2": {"film": 0.06, "ceramic": 0.2}, "contact_angle_degrees": 0, "metal_surface_energy_J_per_m2": 0.3, "ceramic_surface_energy_mean_of_both_faces_J_per_m2": 1.92, "first_layer_above_highest_ceramic_atom_angstrom": 2.91, "first_layer_to_nearest_ceramic_atom": {"Sb–Zr": {"least_angstrom": 3.09, "mean_angstrom": 3.15, "film_atoms": 7, "film_atoms_near_the_least": 7, "near_means_within_angstrom": 0.35}, "Sb–N": {"least_angstrom": 3.27, "mean_angstrom": 3.32, "film_atoms": 7, "film_atoms_near_the_least": 7, "near_means_within_angstrom": 0.35}}, "in_the_top_angstrom_of_a_cell_of_the_bare_face": "1 N and 1 Zr", "area_angstrom2": 115.2, "film_principal_strains": [0.0576, -0.0405], "angle_as_laid_between_film_shortest_in_plane_bond_and_face_shortest_repeat_degrees": 12.5, "k_mesh": [6, 1, 1], "crystals": ["Sb is indexed in R-3m, with a = 4.328 Å, c = 11.344 Å, as DFT relaxed it. It started from the Crystallography Open Database's entry 9009655, which PET-MAD relaxed first."], "structure_relaxed_by_PET_MAD": {"cell_angstrom": [[3.237, 3.237, 0.0], [-19.419, 16.183, 0.0], [0.0, 0.0, 30.02]], "elements": ["Zr", "Zr", "Zr", "Zr", "Zr", "Zr", "Zr", "Zr", "Zr", "Zr", "Zr", "N", "N", "N", "N", "N", "N", "N", "N", "N", "N", "N", "Zr", "Zr", "Zr", "Zr", "Zr", "Zr", "Zr", "Zr", "Zr", "Zr", "Zr", "N", "N", "N", "N", "N", "N", "N", "N", "N", "N", "N", "Zr", "Zr", "Zr", "Zr", "Zr", "Zr", "Zr", "Zr", "Zr", "Zr", "Zr", "N", "N", "N", "N", "N", "N", "N", "N", "N", "N", "N", "Zr", "Zr", "Zr", "Zr", "Zr", "Zr", "Zr", "Zr", "Zr", "Zr", "Zr", "N", "N", "N", "N", "N", "N", "N", "N", "N", "N", "N", "Sb", "Sb", "Sb", "Sb", "Sb", "Sb", "Sb", "Sb", "Sb", "Sb", "Sb", "Sb", "Sb", "Sb", "Sb", "Sb", "Sb", "Sb", "Sb", "Sb", "Sb", "Sb", "Sb", "Sb", "Sb", "Sb", "Sb", "Sb", "Sb", "Sb", "Sb", "Sb", "Sb", "Sb", "Sb", "Sb", "Sb", "Sb", "Sb", "Sb", "Sb", "Sb"], "positions_angstrom": [[-14.565, 17.801, 5.649], [-11.328, 14.564, 5.649], [-14.565, 14.564, 5.649], [-8.092, 11.328, 5.649], [-11.328, 11.328, 5.649], [-4.855, 8.091, 5.649], [-8.092, 8.091, 5.649], [-1.618, 4.854, 5.649], [-4.855, 4.854, 5.649], [1.618, 1.618, 5.649], [-1.618, 1.618, 5.649], [-16.182, 19.419, 5.5], [-12.946, 16.182, 5.5], [-16.182, 16.182, 5.5], [-9.709, 12.946, 5.5], [-12.946, 12.946, 5.5], [-6.473, 9.709, 5.5], [-9.709, 9.709, 5.5], [-3.236, 6.472, 5.5], [-6.473, 6.472, 5.5], [0.0, 3.236, 5.5], [-3.236, 3.236, 5.5], [-16.183, 16.183, 7.828], [-12.946, 12.946, 7.828], [-12.946, 16.183, 7.828], [-9.71, 9.71, 7.828], [-9.71, 12.946, 7.828], [-6.473, 6.473, 7.828], [-6.473, 9.71, 7.828], [-3.236, 3.236, 7.828], [-3.236, 6.473, 7.828], [0.0, 0.0, 7.828], [0.0, 3.236, 7.828], [-14.564, 17.801, 7.828], [-11.328, 14.564, 7.828], [-14.564, 14.564, 7.828], [-8.091, 11.328, 7.828], [-11.328, 11.328, 7.828], [-4.855, 8.091, 7.828], [-8.091, 8.091, 7.828], [-1.618, 4.855, 7.828], [-4.855, 4.855, 7.828], [1.618, 1.618, 7.828], [-1.618, 1.618, 7.828], [-14.563, 17.804, 10.102], [-11.352, 14.556, 10.107], [-14.576, 14.542, 10.108], [-8.065, 11.345, 10.104], [-11.325, 11.334, 10.102], [-4.861, 8.082, 10.104], [-8.08, 8.111, 10.106], [-1.629, 4.851, 10.105], [-4.873, 4.836, 10.105], [1.634, 1.643, 10.102], [-1.599, 1.631, 10.104], [0.025, 0.022, 10.203], [-12.963, 16.166, 10.211], [-16.177, 16.184, 10.214], [-9.702, 12.952, 10.211], [-12.96, 12.928, 10.211], [-6.452, 9.724, 10.218], [-9.684, 9.734, 10.204], [-3.254, 6.454, 10.204], [-6.479, 6.466, 10.217], [0.018, 3.255, 10.214], [-3.239, 3.228, 10.218], [-16.178, 16.185, 12.376], [-12.969, 12.911, 12.427], [-12.987, 16.155, 12.422], [-9.671, 9.757, 12.414], [-9.702, 12.953, 12.37], [-6.487, 6.46, 12.395], [-6.442, 9.732, 12.418], [-3.244, 3.22, 12.399], [-3.273, 6.436, 12.419], [3.277, 3.273, 12.419], [0.025, 3.268, 12.404], [-14.559, 17.81, 12.393], [-11.376, 14.527, 12.401], [-14.603, 14.512, 12.403], [-8.031, 11.379, 12.393], [-11.31, 11.335, 12.392], [-4.867, 8.058, 12.392], [-8.058, 8.142, 12.392], [-1.645, 4.84, 12.393], [-4.9, 4.805, 12.401], [-17.751, 17.858, 12.392], [-1.563, 1.648, 12.388], [0.176, 4.725, 15.436], [-15.187, 19.867, 15.432], [-4.954, 9.754, 15.427], [-0.606, 9.001, 15.462], [-9.874, 15.053, 15.433], [-5.902, 13.841, 15.464], [-10.781, 19.144, 15.464], [2.554, 5.482, 16.927], [-12.625, 20.795, 16.951], [-2.416, 10.673, 16.951], [-1.51, 6.502, 16.964], [-7.545, 15.718, 16.923], [-6.674, 11.494, 16.96], [-11.623, 16.739, 16.964], [0.825, 7.356, 19.229], [1.75, 3.194, 19.229], [-4.261, 12.442, 19.229], [-3.336, 8.28, 19.229], [-9.347, 17.528, 19.229], [-8.422, 13.366, 19.229], [-13.508, 18.452, 19.229], [0.054, 4.89, 20.739], [-15.204, 20.148, 20.739], [-5.032, 9.976, 20.739], [-0.87, 9.051, 20.739], [-10.118, 15.062, 20.739], [-5.956, 14.137, 20.739], [-11.042, 19.223, 20.739], [2.52, 5.66, 23.01], [-12.738, 20.918, 23.01], [-2.566, 10.746, 23.01], [-1.641, 6.585, 23.01], [-7.652, 15.832, 23.01], [-6.727, 11.671, 23.01], [-11.813, 16.757, 23.01], [0.825, 7.356, 24.52], [1.75, 3.194, 24.52], [-4.261, 12.442, 24.52], [-3.336, 8.28, 24.52], [-9.347, 17.528, 24.52], [-8.422, 13.366, 24.52], [-13.508, 18.452, 24.52]]}, "structure_relaxed_by_DFT": {"cell_angstrom": [[3.237, 3.237, 0.0], [-19.419, 16.183, 0.0], [0.0, 0.0, 30.02]], "elements": ["Zr", "Zr", "Zr", "Zr", "Zr", "Zr", "Zr", "Zr", "Zr", "Zr", "Zr", "N", "N", "N", "N", "N", "N", "N", "N", "N", "N", "N", "Zr", "Zr", "Zr", "Zr", "Zr", "Zr", "Zr", "Zr", "Zr", "Zr", "Zr", "N", "N", "N", "N", "N", "N", "N", "N", "N", "N", "N", "Zr", "Zr", "Zr", "Zr", "Zr", "Zr", "Zr", "Zr", "Zr", "Zr", "Zr", "N", "N", "N", "N", "N", "N", "N", "N", "N", "N", "N", "Zr", "Zr", "Zr", "Zr", "Zr", "Zr", "Zr", "Zr", "Zr", "Zr", "Zr", "N", "N", "N", "N", "N", "N", "N", "N", "N", "N", "N", "Sb", "Sb", "Sb", "Sb", "Sb", "Sb", "Sb", "Sb", "Sb", "Sb", "Sb", "Sb", "Sb", "Sb", "Sb", "Sb", "Sb", "Sb", "Sb", "Sb", "Sb", "Sb", "Sb", "Sb", "Sb", "Sb", "Sb", "Sb", "Sb", "Sb", "Sb", "Sb", "Sb", "Sb", "Sb", "Sb", "Sb", "Sb", "Sb", "Sb", "Sb", "Sb"], "positions_angstrom": [[-14.565, 17.801, 5.649], [-11.328, 14.564, 5.649], [-14.565, 14.564, 5.649], [-8.092, 11.328, 5.649], [-11.328, 11.328, 5.649], [-4.855, 8.091, 5.649], [-8.092, 8.091, 5.649], [-1.618, 4.854, 5.649], [-4.855, 4.854, 5.649], [1.618, 1.618, 5.649], [-1.618, 1.618, 5.649], [-16.182, 19.419, 5.5], [-12.946, 16.182, 5.5], [-16.182, 16.182, 5.5], [-9.709, 12.946, 5.5], [-12.946, 12.946, 5.5], [-6.473, 9.709, 5.5], [-9.709, 9.709, 5.5], [-3.236, 6.472, 5.5], [-6.473, 6.472, 5.5], [0.0, 3.236, 5.5], [-3.236, 3.236, 5.5], [-16.183, 16.183, 7.828], [-12.946, 12.946, 7.828], [-12.946, 16.183, 7.828], [-9.71, 9.71, 7.828], [-9.71, 12.946, 7.828], [-6.473, 6.473, 7.828], [-6.473, 9.71, 7.828], [-3.236, 3.236, 7.828], [-3.236, 6.473, 7.828], [0.0, 0.0, 7.828], [0.0, 3.236, 7.828], [-14.564, 17.801, 7.828], [-11.328, 14.564, 7.828], [-14.564, 14.564, 7.828], [-8.091, 11.328, 7.828], [-11.328, 11.328, 7.828], [-4.855, 8.091, 7.828], [-8.091, 8.091, 7.828], [-1.618, 4.855, 7.828], [-4.855, 4.855, 7.828], [1.618, 1.618, 7.828], [-1.618, 1.618, 7.828], [-14.566, 17.8, 10.104], [-11.343, 14.559, 10.102], [-14.573, 14.546, 10.109], [-8.072, 11.338, 10.107], [-11.324, 11.333, 10.105], [-4.86, 8.081, 10.107], [-8.086, 8.104, 10.103], [-1.63, 4.853, 10.104], [-4.866, 4.838, 10.107], [1.628, 1.631, 10.099], [-1.607, 1.625, 10.104], [0.01, 0.01, 10.171], [-12.961, 16.172, 10.179], [-16.184, 16.18, 10.188], [-9.705, 12.952, 10.188], [-12.955, 12.936, 10.174], [-6.463, 9.716, 10.184], [-9.698, 9.725, 10.176], [-3.25, 6.461, 10.17], [-6.481, 6.465, 10.187], [0.007, 3.247, 10.183], [-3.24, 3.229, 10.188], [-16.185, 16.183, 12.393], [-12.96, 12.922, 12.417], [-12.982, 16.163, 12.42], [-9.685, 9.745, 12.42], [-9.707, 12.957, 12.393], [-6.491, 6.464, 12.4], [-6.449, 9.717, 12.418], [-3.242, 3.216, 12.413], [-3.265, 6.445, 12.42], [3.259, 3.254, 12.414], [0.012, 3.259, 12.402], [-14.574, 17.803, 12.358], [-11.367, 14.537, 12.356], [-14.597, 14.516, 12.368], [-8.04, 11.368, 12.361], [-11.311, 11.34, 12.359], [-4.872, 8.057, 12.36], [-8.073, 8.126, 12.354], [-1.641, 4.842, 12.359], [-4.894, 4.809, 12.369], [-17.769, 17.844, 12.35], [-1.572, 1.636, 12.35], [0.217, 4.77, 15.299], [-15.146, 19.86, 15.324], [-4.971, 9.743, 15.285], [-0.588, 9.0, 15.378], [-9.882, 14.991, 15.318], [-5.906, 13.831, 15.364], [-10.776, 19.119, 15.372], [2.556, 5.477, 16.772], [-12.57, 20.818, 16.828], [-2.382, 10.703, 16.813], [-1.506, 6.489, 16.828], [-7.595, 15.635, 16.814], [-6.672, 11.49, 16.811], [-11.624, 16.716, 16.82], [0.813, 7.358, 18.991], [1.738, 3.197, 18.991], [-4.272, 12.444, 18.991], [-3.348, 8.283, 18.991], [-9.358, 17.53, 18.991], [-8.434, 13.369, 18.991], [-13.52, 18.455, 18.991], [0.043, 4.893, 20.501], [-15.215, 20.15, 20.501], [-5.043, 9.979, 20.501], [-0.882, 9.054, 20.501], [-10.129, 15.064, 20.501], [-5.968, 14.14, 20.501], [-11.054, 19.226, 20.501], [2.509, 5.663, 22.772], [-12.749, 20.921, 22.772], [-2.577, 10.749, 22.772], [-1.653, 6.588, 22.772], [-7.663, 15.835, 22.772], [-6.738, 11.674, 22.772], [-11.824, 16.76, 22.772], [0.813, 7.358, 24.282], [1.738, 3.197, 24.282], [-4.272, 12.444, 24.282], [-3.348, 8.283, 24.282], [-9.358, 17.53, 24.282], [-8.434, 13.369, 24.282], [-13.52, 18.455, 24.282]]}, "work_of_adhesion_is_capped": "The calculated work to part is larger than the metal's own work of cohesion, so the work of adhesion is the latter. The work to part is the interface's, and a margin of under about 0.1 J/m² doesn't settle which would break first.", "run_times": ["search of a film's placings with PET-MAD (130 atoms): 90 s on 16 vCPUs (AMD EPYC).", "r²SCAN+rVV10 relaxation of a slab, 5 runs (42 to 130 atoms): 61 to 216 s each on 16 vCPUs (AMD EPYC)."]}